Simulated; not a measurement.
{"formula": "BaMnFeF7", "space_group": "P2_1/c", "property": "magnetic ordering temperature, exchange couplings and magnons", "method": {"name": "r²SCAN+U (U = 1.7 eV on Mn and 2.5 eV on Fe) fit to collinear orders' energies, with a classical Monte Carlo", "program": "The DFT code and UppASD 6.0.2", "known_error": "On oxides and fluorides with a U it was mostly too low, and came within a quarter of the measured ordering temperature for 7 of 9 in our first test but only 1 of 11 in a second, where it gave 0.1 to 2 times the measured one, and it was far too high for a ferromagnetic iodide."}, "notes": ["The couplings are from the energies of collinear orders, with the relaxed crystal held. 23 runs were made, in cells of up to 80 atoms. The k-meshes have 12 to 20 points.", "The Curie–Weiss temperature is much rougher than an ordering temperature, and can have the wrong sign where couplings compete.", "A coupling's neighbours are the number of such pairs that an atom of its first site has, on average.", "With the same couplings, quantum spins S would have mean-field and Curie–Weiss temperatures (S + 1)/S times as large as these classical ones.", "With a U the couplings and magnons may still be too strong. Classical spins order too low, which can hide that in the temperature.", "The remaining notes are on the crystal's structure and ground state.", "In our tests on five chlorides and bromides, the gap in r²SCAN with a U was up to 1.5 eV too narrow. We have tested no fluoride, whose gap may be several eV too narrow.", "r²SCAN+U can choose the wrong magnetic order, or give one to a crystal that really has none."], "values": {"curie_temperature_K": 120, "mean_field_temperature_K": 220, "curie_weiss_temperature_K": -235, "model_keeps_the_order": true, "magnon_bandwidth_meV": 24, "mean_spins_with_what_they_induce_μB": {"Mn": 5.0, "Fe": 5.0}, "chief_couplings": [{"pair": "Mn–Mn", "distance_Å": 3.22, "neighbours": 1, "spins": "parallel", "J_meV": 1.0}, {"pair": "Mn–Mn", "distance_Å": 4.45, "neighbours": 1, "spins": "parallel", "J_meV": -0.8}, {"pair": "Mn–Fe", "distance_Å": 3.62, "neighbours": 1, "spins": "opposed", "J_meV": -15.4}, {"pair": "Mn–Fe", "distance_Å": 3.66, "neighbours": 1, "spins": "opposed", "J_meV": -12.4}, {"pair": "Mn–Fe", "distance_Å": 3.69, "neighbours": 1, "spins": "opposed", "J_meV": -17.8}, {"pair": "Mn–Fe", "distance_Å": 3.73, "neighbours": 1, "spins": "opposed", "J_meV": -13.1}, {"pair": "Fe–Fe", "distance_Å": 5.38, "neighbours": 2, "spins": "parallel", "J_meV": -0.27}, {"pair": "Fe–Fe", "distance_Å": 5.51, "neighbours": 2, "spins": "parallel", "J_meV": -0.6}, {"pair": "Fe–Fe", "distance_Å": 5.63, "neighbours": 1, "spins": "parallel", "J_meV": -0.9}, {"pair": "Fe–Fe", "distance_Å": 5.89, "neighbours": 1, "spins": "parallel", "J_meV": -0.7}, {"pair": "Fe–Fe", "distance_Å": 5.89, "neighbours": 2, "spins": "parallel", "J_meV": -0.4}]}, "structure": {"cell": {"a": 5.513, "b": 10.99, "c": 9.16, "beta": 94.55}, "sites": [["Ba", "4e", 0.2277, 0.1678, 0.0411], ["Mn", "4e", 0.188, 0.5642, 0.1197], ["Fe", "4e", 0.3058, 0.6214, 0.7349], ["F", "4e", 0.013, 0.5185, 0.7176], ["F", "4e", 0.0988, 0.735, 0.2129], ["F", "4e", 0.1423, 0.1, 0.5076], ["F", "4e", 0.2871, 0.5961, 0.5235], ["F", "4e", 0.3433, 0.6471, 0.9429], ["F", "4e", 0.4056, 0.2151, 0.7841], ["F", "4e", 0.4922, 0.0296, 0.2531]], "relaxed_in": "r²SCAN+U (U = 1.7 eV on Mn and 2.5 eV on Fe)", "starting_structure": "a measured one from the Crystallography Open Database"}, "ground_state": {"method": "r²SCAN+U", "program": "dft", "energy_above_hull_meV_per_atom": 0, "magnetic_order": "ferrimagnetic"}, "notes_on_the_results": {"notes": ["They are fitted to E = −Σ J e·e over pairs of unit vectors, so a positive J favours parallel spins. There are 16 couplings, out to 6.1 Å, which take in those of longer bonds. Of the couplings, 5 are too small to tell from none, and taken as none. The fit misses the energies by 0.24 meV per spin, where those energies span 59 meV per spin.", "All of one atom's couplings add up to: Mn +59.0, Fe +54.5 meV. In such a sum each counts as positive where it favours this order. In the model, parallel spins lie 59 meV per spin above this order, with the structure held.", "In the model this order is stable against every small turn, so no spiral, canting or other order lies lower.", "The magnons are from linear spin-wave theory without anisotropy, and long waves travel at 7.3 km/s in the fastest direction and 4.6 in the slowest."]}, "run_times": {"this_property": ["r²SCAN+U single point, 23 runs (spin-polarised): from 13 s (40 atoms, 20 k-points) to 50 s (80 atoms, 12 k-points) on 16 vCPUs, summing to 12 min.", "UppASD, classical Heisenberg Monte Carlo temperature scan with the model's ground state and spin waves (8 spins and 36 couplings per cell, supercells of some thousands of spins): 23 s on 16 vCPUs (AMD EPYC).", "Together these used 3.4 vCPU-hours."]}}